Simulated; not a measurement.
{"formula": "Na2Co5Mo4O16Cl4", "space_group": "P-1", "property": "orbital make-up of the electronic states", "method": {"name": "r²SCAN+U (U = 2.3 eV on Co and 2.7 eV on Mo), with Löwdin's projections of the states", "program": "our DFT code", "known_error": "In our tests on eleven compounds of Cr to Ni, VASP's U, which acts on other orbitals than our DFT code's, gave the d states 1 to 9 points more of the valence edge, in one made the lowest empty state another band's, and moved the d states' centre up by up to 0.4 eV and the anion's p down by up to 0.6 in the five where those were compared, while another choice of orbitals often changes a share by 10 to 60% of itself."}, "notes": ["Our DFT code projects the states on free atoms' orbitals, made orthogonal by Löwdin's method, and our own script averages over energy, so counts and shares are approximate.", "A shell's centre is the mean energy of the middle 80% of its filled states, over all its element's atoms, and its marks are the means around their 10% and 90% points. Its count includes its share of the bonds, so a formally empty shell has one too.", "What a shell has below the lowest energy that is counted, as in the 2s bands of N, O and F, is left out, so its count can be short.", "Energies are from the valence-band top, and states are counted down to −12 eV. A shell may have gaps between its marks, so its centre is a mean and needn't be a level. Weight in a distant band can pull a mark far out, and the centre too.", "The U lowers the filled states of the shell that it acts on and raises the empty ones, so these figures depend on its size.", "The shares of the highest filled and the lowest empty state are means over any states that are degenerate with them. Those within 0.3 eV can differ, since a flatter band nearby can outweigh that state.", "The rest of the states lies in shells that aren't named, such as most elements' outer s, or in no orbital, as between the atoms. Most metals' empty p shells aren't projected on, so their neighbours' counts and shares take in part of that weight.", "The remaining notes are on the crystal's structure and ground state.", "The crystal's structure is within 0.1 Å of space group C2/m.", "In our tests on oxides, the gap in r²SCAN with a U missed measured ones by 0.5 eV on average, and was about as often too wide as too narrow.", "r²SCAN+U can choose the wrong magnetic order, or give one to a crystal that really has none.", "With a U, an order of the d orbitals can distort a crystal far more than it really does."], "caution": "The crystal's structure or ground state is in some doubt; see the notes after the results.", "structure": {"cell": {"a": 6.95, "b": 6.95, "c": 10.644, "alpha": 75.02, "beta": 75.2, "gamma": 79.4}, "sites": [["Na", "2i", 0.3269, 0.3288, 0.0097], ["Co", "1a", 0, 0, 0], ["Co", "2i", 0.0863, 0.4432, 0.6341], ["Co", "2i", 0.4435, 0.0855, 0.6343], ["Mo", "2i", 0.0397, 0.0408, 0.3085], ["Mo", "2i", 0.4462, 0.447, 0.3459], ["O", "2i", 0.057, 0.7361, 0.638], ["O", "2i", 0.0963, 0.0997, 0.1324], ["O", "2i", 0.1393, 0.1389, 0.6301], ["O", "2i", 0.1885, 0.5154, 0.4167], ["O", "2i", 0.264, 0.9438, 0.361], ["O", "2i", 0.3945, 0.3939, 0.6285], ["O", "2i", 0.4745, 0.476, 0.177], ["O", "2i", 0.4849, 0.8112, 0.5832], ["Cl", "2i", 0.029, 0.6398, 0.1246], ["Cl", "2i", 0.3602, 0.9687, 0.8755]], "relaxed_in": "r²SCAN+U (U = 2.3 eV on Co and 2.7 eV on Mo)", "starting_structure": "a calculated one from the Materials Project"}, "values": {"filled_shells": {"Co 3d": {"electrons_per_atom": 7.1, "centre_eV": -2.64, "lower_mark_eV": -5.3, "upper_mark_eV": -0.4}, "Mo 4d": {"electrons_per_atom": 3.4, "centre_eV": -4.8, "lower_mark_eV": -6.0, "upper_mark_eV": -2.7}, "O 2p": {"electrons_per_atom": 4.9, "centre_eV": -3.35, "lower_mark_eV": -5.7, "upper_mark_eV": -1.3}, "Cl 3p": {"electrons_per_atom": 5.7, "centre_eV": -1.77, "lower_mark_eV": -3.7, "upper_mark_eV": -0.6}}, "shares_within_0.3_eV_of_the_valence_band_top_percent": {"Co 3d": 61, "Cl 3p": 19, "O 2p": 18, "Mo 4d": 1, "the rest": 1}, "shares_within_0.3_eV_of_the_conduction_band_bottom_percent": {"Mo 4d": 40, "Co 3d": 34, "O 2p": 20, "Cl 3p": 1, "the rest": 6}, "shares_of_the_highest_filled_state_percent": {"Co 3d": 65, "O 2p": 23, "Cl 3p": 11, "the rest": 1}, "shares_of_the_lowest_empty_state_percent": {"Mo 4d": 48, "Co 3d": 27, "O 2p": 21, "Cl 3p": 1, "the rest": 4}, "other_spins_edge_below_the_valence_band_top_eV": 0.28, "other_spins_edge_above_the_conduction_band_bottom_eV": 0.1, "top_and_bottom_have_opposite_spins": false}, "ground_state": {"method": "r²SCAN+U", "program": "our DFT code", "energy_above_hull_meV_per_atom": 1, "magnetic_order": "ferrimagnetic", "kind_of_order_is_decided_in_this_method": false}, "notes_on_the_results": {"notes": ["The remaining notes are on the crystal's structure and ground state.", "The crystal's relaxation began in space group C2/m with 31 atoms in the primitive cell, and didn't keep that symmetry.", "The magnetic order is undecided, since the lowest states are too close to rank with confidence.", "The gap depends on the order: in r²SCAN+U and on the same k-points, another state, with opposed spins and no net moment, has a gap that is 0.20 eV wider.", "The electrons with a U may settle in several states, and this is the lowest that a search found in this cell."]}, "run_times": {"this_property": ["Our DFT code, r²SCAN+U single point with density of states (31 atoms, 48 k-points, 486-point k-mesh for the density of states, spin-polarised): 7.1 min on 16 vCPUs (AMD EPYC)."]}}